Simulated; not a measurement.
{"formula": "La2VAgN", "space_group": "P4/mmm", "property": "optical response and colour of a metal", "method": {"name": "r²SCAN", "program": "dft", "known_error": "In our tests on 21 metals, its reflectance near 633 nm missed the measured one by 4 percentage points in the median, but by 19 to 28 in copper, TiN and AuAl₂, and in an earlier test by 38 in VN."}, "notes": ["The spectrum is that of independent particles, without local fields or spin–orbit coupling. The free electrons' damping isn't calculated, but taken as 0.1 eV. The transitions between bands are smeared by 0.1 eV, and their lifetimes, which would smooth peaks and dips, are left out.", "A reflectance is a flat surface's at normal incidence, and the colour is that of its mirror reflection in daylight. They and ε are means over polarisations. The film is free-standing and has that mean ε, and the sunlight is AM1.5G. The sphere is far smaller than the wavelength, and a value for a range is a mean over photon energy.", "r²SCAN puts the filled d bands of Ag too high, so any transitions from them begin too low, in a true metal by some tenths of an eV. These are the figures of the magnetic order that is given, and can change much with that order. The plasma energy and colour can be far off if the moments are false. r²SCAN misplaces the f levels of La, so the transitions from or to them are unreliable.", "The lowest plasmon is taken as the first energy at which ε₁ rises through zero with an ε₂ under 2, or under 5 if that zero is sharp. The strongest peak of energy loss can lie far higher. Over 8 eV ε₁ often grazes zero, so the plasmon can be many eV wide, and another zero could have counted. Its energy hasn't been tested against measurement.", "The remaining notes are on the crystal's structure and ground state.", "r²SCAN can give a metal moments that are too large, or that the real one lacks, and can choose the wrong order."], "structure": {"cell": {"a": 5.336, "c": 3.883}, "sites": [["La", "2e", 0, 0.5, 0.5], ["V", "1a", 0, 0, 0], ["Ag", "1c", 0.5, 0.5, 0], ["N", "1b", 0, 0, 0.5]], "relaxed_in": "r²SCAN", "starting_structure": "a calculated one from the Alexandria database"}, "values": {"unscreened_plasma_energy_of_free_electrons_eV": 3.69, "least_unscreened_plasma_energy_over_polarisations_eV": 3.63, "polarisation_of_plasmon_and_onset": "none, as they are those of the mean ε", "lowest_plasmon_eV": 11.31, "interband_onset_eV": null, "reflectance_percent": {"450 nm": 45, "550 nm": 50, "633 nm": 52, "650 nm": 51}, "permittivity_at_633_nm": {"ε1": -0.69, "ε2": 18}, "interband_ε2": {"0.5 eV": 26, "0.75 eV": 25, "1 eV": 23, "1.25 eV": 21, "1.5 eV": 19, "2 eV": 17, "3 eV": 6.9, "5 eV": 6.6}, "plasmonic_quality_−ε1/ε2_at_633_nm": 0.04, "colour_CIELAB": {"L*": 77, "a*": -1, "b*": 5, "C*": 5}, "sunlight_absorbed_by_an_opaque_piece_percent": 48, "daylight_through_a_10_nm_film_percent": 31, "width_of_hyperbolic_range_eV": 0.0, "absorption_of_a_small_sphere_in_water_um2_per_um3": {"400 to 700 nm": 24, "700 to 1350 nm": 7.1}, "mean_interband_ε2_from_800_to_2500_nm": 23}, "ground_state": {"method": "r²SCAN", "program": "dft", "energy_above_hull_meV_per_atom": 35, "magnetic_order": "ferromagnetic"}, "notes_on_the_results": {"notes": ["The free electrons' plasma energy is 3.69 eV (3.6 across c and 3.8 along c). The mean ε₁ first rises through zero at 1.11 eV, but with an ε₂ of 23 that is too damped to count as a plasmon. The lowest zero that is sharp, or has little loss, is the plasmon at 11.31 eV.", "Up to 8 eV, the mean ε₂ of the transitions between bands has a local peak of 7.6 at 4.5 eV. It is already over 1 at 0.3 eV, the lowest energy that is looked at, so no onset is given. A clear window, in which it stays under 1 just above the plasmon, is looked for only where the plasmon lies under 5 eV.", "At 633 nm, depending on the polarisation, it reflects 50% across c and 56% along c, a contrast of 6 points.", "The absorption of a small sphere of it in water has no strong, clear peak between 0.5 and 5 eV, but rises to 62 μm² per μm³ by 5 eV. The sphere's plasmon needs ε₁ near −3.5 and a small ε₂.", "From 5.32 eV to 6.06 eV, ε₁ is negative for one polarisation and positive for another, and that is the widest of several such stretches. But to count as hyperbolic it has to be larger in size than ε₂ in both, and no such range is 0.05 eV wide. Within that stretch it comes nearest at 5.60 eV, where ε is 0.60 + 5.1i across c and −1.6 + 7.6i along c."]}, "run_times": {"this_property": ["r²SCAN single point with independent-particle optics (5 atoms, 800 k-points, 200-point k-mesh for the optics, 93 bands, k·p interpolation between the k-points, spin-polarised): 93 s on 4 vCPUs (Intel Xeon)."]}}